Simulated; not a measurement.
{"formula": "Sc2O3", "space_group": "Ia-3", "property": "a dopant's or impurity's charge states, levels and formation energy", "of": {"defect": "Ti on Sc's site", "site": ["Sc", "8a", 0, 0, 0]}, "series": ["Guests on Sc's site in Sc2O3 (Ia-3)", "Ti on Sc's site in different crystals"], "results": {"r²SCAN": {"method": {"name": "r²SCAN supercell at one k-point, searched from several starting structures in PBEsol, corrected for its size, and set against HSE06's band edges, with the energies of the states that are stable or nearly so from a larger supercell of 160 atoms", "program": "VASP 6.6.1 for the supercells and the alignment of the band edges, and our DFT code for the host's permittivities, gap in HSE06 and competing phases, with our own scripts for the search, the relaxations and the size correction", "known_error": "As it's run here, against 45 measured levels of 3d metals on a site (19 in Si or Ge), this method was 0.21 eV off on average, or 17% of the gap (101% at worst), and mostly too high, where guessing mid-gap is 24% off. Any that it didn't find in the gap (8) count as at its edge. That missed our pass mark, since it often mistook the change from one guest to another. As it's run here, 30 levels of 3d metals were 0.19 eV from measured ones on average, or 22% of their mean depth, and mostly too high. Any that it didn't find in the gap (1) count as at its edge. The tests of the method as it's run here weren't blind: the calculation, and our rules for which values count, were refined after results on those cases had been seen, though nothing was fitted to them. With earlier builds and no larger supercell, a blind test passed our mark on 28 levels of Ti to Cu, nearly all in tetrahedral semiconductors, whose depths were 0.18 eV from measured ones on average (21% of the mean depth), though both in gaps of over 3.5 eV were 0.8 eV too high. Formation energies were checked only for 8 interstitial 3d metals in Si, and were 0.43 eV (16%) from measured ones on average, and mostly too low.", "formation_energies": "They are VASP's, all shifted by under 0.01 eV, which is our DFT code's difference from it on single points at a charge of +1, each with its own elements. That is because VASP's PAW files here are lighter."}, "values": {"host_band_gap_in_HSE06_eV": 5.69, "stable_charges": [1, 0, -1], "transition_levels": [{"charges": "+1/0", "above_valence_band_eV": 3.95, "below_conduction_band_eV": 1.75}, {"charges": "0/-1", "above_valence_band_eV": 5.21, "below_conduction_band_eV": 0.48}], "formation_energy_with_fermi_level_at_valence_band_top_eV": {"+1": -3.78, "0": 0.17, "-1": 5.38}, "formation_energy_with_fermi_level_in_mid_gap_eV": -0.93, "growth_for_these_energies": {"favours_the_defect": "most", "chemical_potentials_from_elements_at_0_K_eV": {"Ti": -1.58, "Sc": -3.3}, "in_equilibrium_with": ["solid Ti₂O₃ from the Materials Project"]}, "unpaired_electrons": {"+1": 0, "0": 1, "-1": 2}}, "bader_charges": {"method": "Bader's partition of r²SCAN's density in our DFT code, on VASP's structures and spins, in units of e. They are usually much smaller than formal charges.", "by_the_cell's_charge": {"+1": {"guest": 2.36, "atom_that_it_replaces": 2.1, "nearest_neighbours": [{"element": "O", "count": 6, "mean_charge": -1.35, "in_the_perfect_crystal": -1.4}]}, "0": {"guest": 2.03, "atom_that_it_replaces": 2.1, "nearest_neighbours": [{"element": "O", "count": 6, "mean_charge": -1.38, "in_the_perfect_crystal": -1.4}]}, "−1": {"guest": 1.7, "atom_that_it_replaces": 2.1, "nearest_neighbours": [{"element": "O", "count": 6, "mean_charge": -1.4, "in_the_perfect_crystal": -1.4}]}}}, "second_code": {"method": "Our DFT code repeated the stable states in r²SCAN as single points on VASP's structures and spins, with its own PAW files and its own energies of the elements. It then searched each for a lower electronic state, with the spin free and the atoms held. The structures, the band edges, any change in a larger supercell and any hydrogen-like estimate are taken from the first calculation, so those aren't checked.", "levels_above_valence_band": {"(+1/0)": {"VASP_eV": 3.95, "dft_eV": 3.94, "difference_as_percent_of_the_gap": -0.2}, "(0/−1)": {"VASP_eV": 5.21, "dft_eV": 5.2, "difference_as_percent_of_the_gap": -0.2}}, "formation_energy_from_the_elements_in_mid_gap": {"VASP_eV": 0.79, "dft_eV": 0.79, "difference_as_percent": -0.4}, "search_by_charge": {"+1": "It found no state more than 0.05 eV lower.", "0": "It found no state more than 0.05 eV lower.", "−1": "It found no state more than 0.05 eV lower."}}, "g0w0": {"method": "Our DFT code ran G₀W₀ from r²SCAN, without spin–orbit coupling, on the host's own cell, with a k-mesh of 2×2×2, and on the defect's closed shells, with the supercell's 80 sites and one k-point. A closed shell's quasiparticle gives the level with the atoms held, and our own code corrects that for the cell's size, taking its charge as a point. VASP's energy of the relaxation that follows is added where an electron leaves, and subtracted where one arrives. A level that takes several electrons at once is the mean of its steps. These levels weren't converged in the cell's size or checked against measurements, and a d or f level can depend strongly on the functional from which G₀W₀ starts.", "host's_gap_eV": 6.34, "levels": {"(+1/0)": {"r²SCAN's_level_as_percent_of_HSE06's_gap": 69, "G₀W₀'s_level_above_its_valence_band_eV": 4.0, "as_percent_of_its_gap": 63, "steps": [{"from_charge": 1, "to_charge": 0, "G₀W₀'s_level_with_the_atoms_held_eV": 4.93, "r²SCAN's_relaxation_energy_eV": 0.92, "change_in_a_larger_supercell_eV": -0.01}]}}}}, "HSE06": {"method": {"name": "HSE06 supercell at one k-point, with the atoms relaxed from where r²SCAN left them after a search in PBEsol, and corrected for its size, with r²SCAN's changes of energy in a larger supercell of 160 atoms", "program": "Our DFT code, after the semilocal runs in VASP 6.6.1, with our own scripts for the search, the relaxations and the size correction", "known_error": "As it's run here, against 45 measured levels of 3d metals on a site (19 in Si or Ge), this method was 0.18 eV off on average, or 16% of the gap (101% at worst), where guessing mid-gap is 24% off. Any that it didn't find in the gap (7) count as at its edge. That missed our pass mark, since it often mistook the change from one guest to another. As it's run here, 30 levels of 3d metals were 0.18 eV from measured ones on average, or 21% of their mean depth. Any that it didn't find in the gap (5) count as at its edge. The tests of the method as it's run here weren't blind: the calculation, and our rules for which values count, were refined after results on those cases had been seen, though nothing was fitted to them."}, "values": {"host_band_gap_eV": 5.71, "stable_charges": [1, 0, -1], "transition_levels": [{"charges": "+1/0", "above_valence_band_eV": 3.71, "below_conduction_band_eV": 2.0}, {"charges": "0/-1", "above_valence_band_eV": 5.38, "below_conduction_band_eV": 0.33}], "capture_of_a_carrier": {"charge_before": 0, "captures": "hole", "zero_phonon_line_eV": 3.71, "relaxation_energy_eV": 1.18, "mean_phonon_energy_meV": 72, "huang_rhys_factor": 16.3, "classical_barrier_to_nonradiative_capture_eV": 1.36, "emission_peak_if_radiative_eV": 2.53, "emission_width_at_300_K_eV": 0.73}}}, "DD-RSH-CAM": {"method": {"name": "DD-RSH-CAM supercell at one k-point, with the atoms relaxed from where r²SCAN left them after a search in PBEsol, and corrected for its size, with r²SCAN's changes of energy in a larger supercell of 160 atoms", "program": "Our DFT code, after the semilocal runs in VASP 6.6.1, with our own scripts for the search, the relaxations and the size correction", "known_error": "As it's run here, against 42 measured levels of 3d metals on a site (19 in Si or Ge), this method was 0.23 eV off on average, or 19% of the gap (89% at worst), where guessing mid-gap is 24% off. Any that it didn't find in the gap (7) count as at its edge. That missed our pass mark, since it often mistook the change from one guest to another. It gave no value for 3 more. As it's run here, 27 levels of 3d metals were 0.44 eV from measured ones on average, or 51% of their mean depth. We count that as a miss. Any that it didn't find in the gap (7) count as at its edge. It gave no value for 3 more, which may be the harder ones. The tests of the method as it's run here weren't blind: the calculation, and our rules for which values count, were refined after results on those cases had been seen, though nothing was fitted to them."}, "values": {"host_band_gap_eV": 7.28, "stable_charges": [1, 0, -1], "transition_levels": [{"charges": "+1/0", "above_valence_band_eV": 4.26, "below_conduction_band_eV": 3.02}, {"charges": "0/-1", "above_valence_band_eV": 6.29, "below_conduction_band_eV": 0.99}], "capture_of_a_carrier": {"charge_before": 0, "captures": "hole", "zero_phonon_line_eV": 4.26, "relaxation_energy_eV": 1.33, "mean_phonon_energy_meV": 74, "huang_rhys_factor": 18.0, "classical_barrier_to_nonradiative_capture_eV": 1.61, "emission_peak_if_radiative_eV": 2.93, "emission_width_at_300_K_eV": 0.78}}}}, "formation_energy_from_the_elements_in_mid_gap": {"about": "The guest comes from its element at 0 K, and any atom that it replaces returns to its own, so no compound limits their chemical potentials. The Fermi level is in the middle of HSE06's gap, and each method has its own lowest charge there. The elements have r²SCAN's structures and magnetic orders in each method, but for weak moments and moves worth under 0.05 eV, and any change that r²SCAN found in a larger supercell is added in each. Unless it's noted otherwise, the r²SCAN and rev-vdW-DF2 values are VASP's, shifted by our DFT code's difference from it on single points in r²SCAN. The HSE06 value comes from the same code and supercells as its levels, with no dispersion forces. The rev-vdW-DF2 value comes from single points in VASP on r²SCAN's structures and spins, at each charge within 0.5 eV of the lowest in r²SCAN. HSE06's and rev-vdW-DF2's formation energies haven't been checked against measurements. HSE06's value rests on elemental Sc and Ti, and a hybrid is poorly suited to a metal with partly filled d bands.", "r²SCAN": {"program": "VASP, shifted towards our DFT code", "charge": 1, "energy_eV": 0.79}, "HSE06": {"program": "our DFT code", "charge": 1, "energy_eV": 0.74, "by_charge_with_fermi_level_at_valence_band_top_eV": {"+1": -2.12, "0": 1.6, "−1": 6.98}}, "rev-vdW-DF2": {"program": "VASP, shifted towards our DFT code", "charge": 1, "energy_eV": 0.95}, "agreement": {"on_the_sign": "they agree", "spread_eV": 0.21, "spread_as_percent_of_the_mean_size": 25}}, "explaining_quantities": {"about": "These are for the first supercell, and the charges that came out stable, except those whose energy is only an estimate. Each functional relaxes from the last one's structure, and stops once it's predicted to gain under 8 meV more (16 in r²SCAN, after its first step), so distances may be a few hundredths of an Å off its own minimum, or still the last one's. One k-point can split bonds that should be equal, by as much as 6% for a soft centre in a narrow gap, and so a splitting of that size doesn't show a real distortion. A guest's move off its site may be false too. Orbitals are Kohn–Sham ones at the supercell's one k-point, which misses the band edges, and count from that functional's own valence-band top with no correction for the cell's charge, so they aren't transition levels. The nearest atoms needn't all be bonded.", "host_band_edges_on_r²SCAN's_structure_with_the_mean_potentials_aligned": {"r²SCAN": {"valence_band_top_eV": 0.0, "conduction_band_bottom_eV": 4.45}, "HSE06": {"valence_band_top_eV": -0.68, "conduction_band_bottom_eV": 5.02}}, "host_static_permittivity_in_r²SCAN_principal_values": [15.6, 15.6, 15.6], "r²SCAN": {"moments_and_shares": "within VASP's atomic spheres", "nearest_atoms_of_the_replaced_atom_Å": {"O": [2.12, 2.12, 2.12, 2.12, 2.12, 2.12]}, "by_charge": {"+1": {"no_atom_moved_in_this_functional": true, "nearest_atoms_Å": {"O": [1.98, 1.99, 1.99, 2.0, 2.0, 2.0]}, "guest_off_its_site_Å": 0.01, "largest_move_of_a_host_atom_Å": 0.14, "the_cell's_moment_μB": 0, "highest_filled_orbital": {"eV": -0.12, "percent_on_the_guest": 0}, "lowest_empty_orbital": {"eV": 3.48, "percent_on_the_guest": 85}}, "0": {"no_atom_moved_in_this_functional": true, "nearest_atoms_Å": {"O": [2.06, 2.07, 2.07, 2.08, 2.08, 2.08]}, "guest_off_its_site_Å": 0.01, "largest_move_of_a_host_atom_Å": 0.05, "the_cell's_moment_μB": 1, "moment_on_the_guest_μB": 0.85, "highest_filled_orbital": {"eV": 3.49, "percent_on_the_guest": 84}, "lowest_empty_orbital": {"eV": 4.53, "percent_on_the_guest": 79}}, "-1": {"nearest_atoms_Å": {"O": [2.13, 2.13, 2.14, 2.14, 2.17, 2.17]}, "guest_off_its_site_Å": 0.0, "largest_move_of_a_host_atom_Å": 0.07, "the_cell's_moment_μB": 2, "moment_on_the_guest_μB": 1.41, "highest_filled_orbital": {"eV": 4.45, "percent_on_the_guest": 77}, "lowest_empty_orbital": {"eV": 4.69, "percent_on_the_guest": 0}}}}, "HSE06": {"moments_and_shares": "Hirshfeld's and Voronoi's, in our DFT code", "nearest_atoms_of_the_replaced_atom_Å": {"O": [2.12, 2.12, 2.12, 2.12, 2.12, 2.12]}, "by_charge": {"+1": {"nearest_atoms_Å": {"O": [1.97, 1.98, 1.98, 1.98, 1.99, 1.99]}, "guest_off_its_site_Å": 0.01, "largest_move_of_a_host_atom_Å": 0.15, "the_cell's_moment_μB": 0, "highest_filled_orbital": {"eV": -0.12, "percent_on_the_guest": 0}, "lowest_empty_orbital": {"eV": 4.94, "percent_on_the_guest": 74}}, "0": {"nearest_atoms_Å": {"O": [2.08, 2.08, 2.09, 2.09, 2.09, 2.09]}, "guest_off_its_site_Å": 0.0, "largest_move_of_a_host_atom_Å": 0.04, "the_cell's_moment_μB": 1, "moment_on_the_guest_μB": 0.87, "highest_filled_orbital": {"eV": 2.87, "percent_on_the_guest": 78}, "lowest_empty_orbital": {"eV": 5.94, "percent_on_the_guest": 0}}, "-1": {"nearest_atoms_Å": {"O": [2.18, 2.18, 2.18, 2.18, 2.21, 2.21]}, "guest_off_its_site_Å": 0.0, "largest_move_of_a_host_atom_Å": 0.11, "the_cell's_moment_μB": 2, "moment_on_the_guest_μB": 1.57, "highest_filled_orbital": {"eV": 4.41, "percent_on_the_guest": 76}, "lowest_empty_orbital": {"eV": 5.98, "percent_on_the_guest": 0}}}}, "DD-RSH-CAM": {"moments_and_shares": "Hirshfeld's and Voronoi's, in our DFT code", "nearest_atoms_of_the_replaced_atom_Å": {"O": [2.12, 2.12, 2.12, 2.12, 2.12, 2.12]}, "by_charge": {"+1": {"nearest_atoms_Å": {"O": [1.97, 1.97, 1.97, 1.98, 1.98, 1.98]}, "guest_off_its_site_Å": 0.01, "largest_move_of_a_host_atom_Å": 0.16, "the_cell's_moment_μB": 0, "highest_filled_orbital": {"eV": -0.13, "percent_on_the_guest": 0}, "lowest_empty_orbital": {"eV": 6.54, "percent_on_the_guest": 72}}, "0": {"nearest_atoms_Å": {"O": [2.08, 2.08, 2.09, 2.09, 2.09, 2.09]}, "guest_off_its_site_Å": 0.0, "largest_move_of_a_host_atom_Å": 0.04, "the_cell's_moment_μB": 1, "moment_on_the_guest_μB": 0.89, "highest_filled_orbital": {"eV": 2.27, "percent_on_the_guest": 78}, "lowest_empty_orbital": {"eV": 7.5, "percent_on_the_guest": 0}}, "-1": {"nearest_atoms_Å": {"O": [2.19, 2.2, 2.2, 2.2, 2.2, 2.2]}, "guest_off_its_site_Å": 0.0, "largest_move_of_a_host_atom_Å": 0.09, "the_cell's_moment_μB": 2, "moment_on_the_guest_μB": 1.65, "highest_filled_orbital": {"eV": 4.36, "percent_on_the_guest": 80}, "lowest_empty_orbital": {"eV": 7.54, "percent_on_the_guest": 0}}}}}, "structure": {"host": {"relaxed_in": "r²SCAN", "relaxed_by": "our DFT code", "cell": {"a": 9.834}, "sites": [["Sc", "8a", 0, 0, 0], ["Sc", "24d", 0.2859, 0, 0.25], ["O", "48e", 0.0955, 0.1415, 0.6312]], "starting_structure": "a measured one from the Crystallography Open Database"}, "defect_in_r²SCAN": {"supercell_vectors_Å": [[0.0, 0.0, -9.834], [0.0, 9.834, 0.0], [9.834, 0.0, 0.0]], "the_16_nearest_atoms_from_the_guest_by_charge_Å": {"+1": [["O", -0.83, 1.31, 1.24], ["O", 1.32, 1.23, -0.83], ["O", 1.24, -0.84, 1.32], ["O", -1.25, 0.82, -1.32], ["O", -1.32, -1.25, 0.83], ["O", 0.83, -1.33, -1.25], ["Sc", -0.01, 2.45, -2.09], ["Sc", -2.09, -0.02, 2.45], ["Sc", -2.46, 2.08, 0.0], ["Sc", 2.08, 0.0, -2.46], ["Sc", 2.45, -2.1, -0.02], ["Sc", 0.0, -2.46, 2.08], ["Sc", 2.81, 0.02, 2.46], ["Sc", 2.46, 2.81, 0.03], ["Sc", 0.03, 2.46, 2.82], ["Sc", -2.82, -0.03, -2.47]], "0": [["O", 1.26, -0.92, 1.36], ["O", 1.35, 1.26, -0.92], ["O", -0.92, 1.36, 1.26], ["O", 0.91, -1.36, -1.27], ["O", -1.27, 0.92, -1.36], ["O", -1.37, -1.27, 0.92], ["Sc", 2.45, -2.1, -0.01], ["Sc", 2.09, 0.0, -2.45], ["Sc", 0.0, -2.45, 2.09], ["Sc", -0.01, 2.45, -2.1], ["Sc", -2.11, -0.01, 2.45], ["Sc", -2.46, 2.1, 0.01], ["Sc", 2.79, 0.01, 2.44], ["Sc", 2.44, 2.8, 0.01], ["Sc", 0.0, 2.45, 2.8], ["Sc", -0.02, -2.45, -2.8]], "-1": [["O", -1.4, -1.29, 0.95], ["O", 1.4, 1.29, -0.95], ["O", 0.95, -1.41, -1.3], ["O", -0.96, 1.41, 1.3], ["O", -1.31, 0.99, -1.43], ["O", 1.3, -0.99, 1.43], ["Sc", 2.43, -2.09, 0.0], ["Sc", -2.43, 2.09, 0.0], ["Sc", 2.09, 0.0, -2.44], ["Sc", -2.09, 0.0, 2.44], ["Sc", 0.0, 2.44, -2.1], ["Sc", 0.0, -2.45, 2.1], ["Sc", 2.79, 0.0, 2.44], ["Sc", 2.44, 2.79, 0.0], ["Sc", 0.0, 2.44, 2.79], ["Sc", -2.79, 0.0, -2.44]]}}}, "notes": {"on all the methods": ["Charges from +1 to −1 were calculated, in a supercell of 80 atoms whose images lie 9.8 Å apart. There, at one mean-value k-point, away from Γ, VASP relaxed 55 defect structures with PBEsol, and then, with r²SCAN, the best at each charge that the defect held. A relaxation stops, often at its first step in the second functional, once it is predicted to gain under 4 meV more in the first or 8 meV in the second (16 after its first step), and that gain is counted. One that runs out of steps may have up to 50 meV left. The size correction (after Kumagai and Oba) uses a static permittivity of 15.6. Of the structures in PBEsol, 12 began from random distortions on the reported site, at charges of +1, 0 and −1. Where PBEsol left other forms near the best there, the lowest few were relaxed in r²SCAN too. That stage found no clearly lower state that is counted. Each of two sites of Sc had its own search through the charges. The numbers here are for the site Sc1, on which the defect costs least in r²SCAN, to within 0.05 eV, at a charge of 0.", "The levels on the other site are only for information, and are from r²SCAN's energies in the first supercell, counted from HSE06's valence-band top. On Sc2 it costs 0.04 eV less in mid-gap, and has (+1/0) at 4.17 eV; (0/−1) at 4.99 eV; (−1/−2) at 5.52 eV.", "Only the nearest neighbours are listed, so longer bonds may be left out.", "An element's sites are numbered in the order in which the structure lists them.", "Every value leaves out spin–orbit coupling, which in r²SCAN hardly changes the host's gap.", "The host was relaxed with its symmetry kept. On a coarser k-mesh that both codes took, VASP's gap with the supercell's PAW files differs from our DFT code's in HSE06 by −0.010 eV (−0.2%), and in DD-RSH-CAM by +0.015 eV (+0.2%).", "DD-RSH-CAM's share of exact exchange comes from the electronic permittivity in r²SCAN, and wasn't made self-consistent. Fitted to the screening in the random-phase approximation on r²SCAN's bands, its inverse range is 1.45 Å⁻¹.", "The search can still miss a lower structure. In 91 settled defects of a random sample, twelve further random starting structures at each charge that they held lowered the least energy at some Fermi level by over 0.1 eV in 11, in r²SCAN's first supercell. The median of those falls was 0.4 eV (17% of the gap), and the largest 1.9 eV. Counting unstable charges too, 27 of 424 states fell by over 0.1 eV. This record's values include no such further random structures.", "To scale any error here, 0.1 eV is 1.8% of this crystal's gap in HSE06. The tests and other runs of ours that the methods' notes cite mostly used earlier builds of the programs."], "on r²SCAN": ["Aligned by the mean electrostatic potential, HSE06's valence-band top lies 0.68 eV below r²SCAN's, and its conduction-band bottom 0.57 eV above r²SCAN's, whose gap is 4.45 eV with the supercell's settings. Unless it is said below, a deep level stays put while those edges move, so its depth changes by that edge's shift.", "With r²SCAN, VASP also relaxed the states that are stable or nearly so in a larger supercell, of 160 atoms whose images lie 13.9 Å apart, and corrected them likewise. That changed their energies by +0.01 eV at +1, 0.00 eV at 0 and +0.03 eV at −1. The results include those changes, while the structures and the relaxation that follows a capture are the first cell's. Any other charge takes the change of the nearest one that was repeated.", "At a charge of +1, it has 6 O at 1.99 Å, where Sc had 6 O at 2.12 Å. At a charge of 0, with one unpaired electron and 93% of the atoms' spin on one Ti, it has 6 O at 2.07 Å, where Sc had 6 O at 2.12 Å. At a charge of −1, with two unpaired electrons and 82% of the atoms' spin on one Ti, it has 6 O at 2.13 to 2.17 Å, where Sc had 6 O at 2.12 Å.", "Of that relaxation, 0.33 eV is the correction for the cell's size, mostly for the ions' polarisation beyond it. The motion and its forces are only those within the cell. By the forces that set off that motion, the phonons' mean energy is 72 meV, and so the Huang–Rhys factor is 13. That makes the band 0.61 eV wide at half its height in the cold, and 0.64 eV at 300 K. The two states' parabolas cross 2.5 eV up, which is the classical barrier to capture without light. Any error in HSE06's gap passes into these energies. Stiff modes rule the phonons' mean energy, so the Huang–Rhys factor is a lower bound. This isn't the light of a transition within Ti's own d or f shells, which wasn't calculated. The hole is taken from its band's edge, though by this method it first traps itself in this crystal, by 0.43 eV, which would lower the zero-phonon line by as much. In our tests of an earlier version of this method in GaN, emission peaks were 0.15 to 0.9 eV too low, or 4 to 26% of its gap.", "Where Ti has a partly filled d or f shell, its levels are less sure, since r²SCAN misplaces such a shell.", "O₂ is taken as no richer than at 1000 K and 1 bar, and all else is at 0 K. With the Fermi level less than 3.78 eV above the valence-band top, or less than 0.31 eV below the conduction-band bottom, its energy is below zero, so it would form until it had pushed the Fermi level back.", "The level (0/−1) lies inside r²SCAN's own conduction band, and would leave the gap if it moved with that edge to HSE06's. HSE06 often makes so wide a gap too narrow, by a few tenths of an eV or, in the widest, by over 2 eV, so levels may lie further from one edge or both than is given, and one just inside the true gap may be missed. The edges' error also passes into the formation energies of charged states, and of those with a shallow or localised carrier.", "The chemical potentials rest on energies at 0 K in r²SCAN, by our DFT code, of the elements, the host and any competing phases, each relaxed within its symmetry and searched for lower magnetic states in small cells. Those phases were picked from lists of known and predicted crystals by earlier calculations and learned potentials' estimates, so one may have been missed. Unmeasured cells that seem to be only the host with a little of the guest weren't counted.", "The formation energy depends only on the difference between the two chemical potentials, and other pairs may give the same."], "on HSE06": ["Our DFT code then relaxed the perfect cell and three of the defect's structures in HSE06, on the same lattice. The perfect cell's atoms moved by up to 0.01 Å, which gained 0.01 eV, and the defect's structures were given the same moves beforehand. The valence-band top and the gap of 5.71 eV are HSE06's by our DFT code for the crystal's own cell, whose atoms were relaxed likewise, but on a k-mesh and with its symmetry kept. That widened the gap by 0.02 eV.", "At each structure's end our DFT code searched for a lower electronic state, with the net spin free. The atoms were held in that search, so it can miss a state that is lower only once they have moved. For the states that count it found none more than 0.03 eV lower.", "With r²SCAN, VASP also relaxed the states that are stable or nearly so in a larger supercell, of 160 atoms whose images lie 13.9 Å apart, and corrected them likewise. That changed their energies by +0.01 eV at +1, 0.00 eV at 0 and +0.03 eV at −1. HSE06 wasn't run in that cell, and its energies at those charges are given the same changes. Any other charge takes the change of the nearest one that was repeated.", "As the Fermi level rises through the gap, the defect's charge goes from +1 to 0, then −1. (+1/0) lies 3.71 eV above the valence-band top and 2.00 eV below the conduction-band bottom. (0/−1) lies 5.38 eV above the valence-band top and 0.33 eV below the conduction-band bottom.", "At a charge of +1, it has 6 O at 1.98 Å, where Sc had 6 O at 2.12 Å. At a charge of 0, with one unpaired electron and 87% of the atoms' spin on one Ti, it has 6 O at 2.08 Å, where Sc had 6 O at 2.12 Å. At a charge of −1, with two unpaired electrons and 79% of the atoms' spin on one Ti, it has 6 O at 2.18 to 2.21 Å, where Sc had 6 O at 2.12 Å.", "The defect's own relaxation in HSE06 gained 0.01 eV at +1, 0.01 eV at 0 and 0.06 eV at −1.", "At a charge of 0 the defect can capture a hole from the valence-band top, which frees 3.71 eV. The atoms then move, by 1.4 amu^½ Å in mass-weighted distance, and give 1.18 eV to phonons, so the emission peaks at 2.53 eV. Of that relaxation, 0.35 eV is the correction for the cell's size, mostly for the ions' polarisation beyond it. The motion and its forces are only those within the cell. By the forces that set off that motion, the phonons' mean energy is 72 meV, and so the Huang–Rhys factor is 16. That makes the band 0.69 eV wide at half its height in the cold, and 0.73 eV at 300 K. The two states' parabolas cross 1.4 eV up, which is the classical barrier to capture without light. Any error in HSE06's gap passes into these energies. Stiff modes rule the phonons' mean energy, so the Huang–Rhys factor is a lower bound. This isn't the light of a transition within Ti's own d or f shells, which wasn't calculated. This hybrid's light, as it's calculated here, wasn't checked against measurement.", "Where Ti has a partly filled d or f shell, its levels are less sure, since its starting structures and spins come from semilocal functionals, and a hybrid too can misplace such a shell.", "HSE06 often makes so wide a gap too narrow, by a few tenths of an eV or, in the widest, by over 2 eV, so levels may lie further from one edge or both than is given, and one just inside the true gap may be missed."], "on DD-RSH-CAM": ["Our DFT code then relaxed the perfect cell and three of the defect's structures in DD-RSH-CAM, on the same lattice. The perfect cell's atoms moved by up to 0.01 Å, which gained 0.05 eV, and the defect's structures were given the same moves beforehand. The valence-band top and the gap of 7.28 eV are DD-RSH-CAM's by our DFT code for the crystal's own cell, whose atoms were relaxed likewise, but on a k-mesh and with its symmetry kept. That widened the gap by 0.05 eV. DD-RSH-CAM's share of exact exchange falls from 100% at short range to 24% at long range, which is the inverse of the crystal's electronic permittivity, and is half way between at 0.3 Å.", "At each structure's end our DFT code searched for a lower electronic state, with the net spin free. The atoms were held in that search, so it can miss a state that is lower only once they have moved. For the states that count it found none more than 0.03 eV lower.", "With r²SCAN, VASP also relaxed the states that are stable or nearly so in a larger supercell, of 160 atoms whose images lie 13.9 Å apart, and corrected them likewise. That changed their energies by +0.01 eV at +1, 0.00 eV at 0 and +0.03 eV at −1. DD-RSH-CAM wasn't run in that cell, and its energies at those charges are given the same changes. Any other charge takes the change of the nearest one that was repeated.", "As the Fermi level rises through the gap, the defect's charge goes from +1 to 0, then −1. (+1/0) lies 4.26 eV above the valence-band top and 3.02 eV below the conduction-band bottom. (0/−1) lies 6.29 eV above the valence-band top and 0.99 eV below the conduction-band bottom.", "That puts (+1/0) 1.75 eV and (0/−1) 0.48 eV below HSE06's conduction-band bottom.", "At a charge of +1, it has 6 O at 1.98 Å, where Sc had 6 O at 2.12 Å. At a charge of 0, with one unpaired electron and 89% of the atoms' spin on one Ti, it has 6 O at 2.09 Å, where Sc had 6 O at 2.12 Å. At a charge of −1, with two unpaired electrons and 83% of the atoms' spin on one Ti, it has 6 O at 2.20 Å, where Sc had 6 O at 2.12 Å.", "The defect's own relaxation in DD-RSH-CAM gained 0.02 eV at +1, 0.01 eV at 0 and 0.13 eV at −1.", "At a charge of 0 the defect can capture a hole from the valence-band top, which frees 4.26 eV. The atoms then move, by 1.5 amu^½ Å in mass-weighted distance, and give 1.33 eV to phonons, so the emission peaks at 2.93 eV. Of that relaxation, 0.36 eV is the correction for the cell's size, mostly for the ions' polarisation beyond it. The motion and its forces are only those within the cell. By the forces that set off that motion, the phonons' mean energy is 74 meV, and so the Huang–Rhys factor is 18. That makes the band 0.74 eV wide at half its height in the cold, and 0.78 eV at 300 K. The two states' parabolas cross 1.6 eV up, which is the classical barrier to capture without light. Any error in DD-RSH-CAM's gap passes into these energies. Stiff modes rule the phonons' mean energy, so the Huang–Rhys factor is a lower bound. This isn't the light of a transition within Ti's own d or f shells, which wasn't calculated. This hybrid's light, as it's calculated here, wasn't checked against measurement.", "Where Ti has a partly filled d or f shell, its levels are less sure, since its starting structures and spins come from semilocal functionals, and a hybrid too can misplace such a shell.", "In our tests on oxides of Zn, Cd or main-group metals, DD-RSH-CAM's gap was usually wider than the measured one, in nine of them by 0.7 eV on average. So this gap may be too wide, and levels may lie nearer one edge or both than is given."]}, "run_times": ["HSE06 single point, with a search for lower states, in our DFT code (80 atoms): 18 s on one H200.", "HSE06 relaxation, with a search for lower states, in our DFT code (80 atoms): 15 s on one H200.", "HSE06 band edges of the host in our DFT code (40 atoms): 44 s on 16 vCPUs (AMD EPYC).", "HSE06 relaxation of the host's own cell in our DFT code (40 atoms): 368 s on 8 vCPUs (Intel Xeon).", "HSE06 band edges of the host in our DFT code (40 atoms): 79 s on 8 vCPUs (AMD EPYC).", "HSE06 relaxation, with a search for lower states, in our DFT code, 3 runs (80 atoms): 561 to 2,811 s each on 8 vCPUs (AMD EPYC, Intel Xeon).", "DD-RSH-CAM single point, with a search for lower states, in our DFT code, 2 runs (80 atoms): 509 to 574 s each on 8 vCPUs (AMD EPYC, Intel Xeon).", "DD-RSH-CAM relaxation, with a search for lower states, in our DFT code, 4 runs (80 atoms): 453 to 5,782 s each on 8 vCPUs (AMD EPYC, Intel Xeon).", "DD-RSH-CAM band edges of the host in our DFT code, 2 runs (40 atoms): 67 to 193 s each on 16 vCPUs (AMD EPYC, Intel Xeon).", "DD-RSH-CAM relaxation of the host's own cell in our DFT code (40 atoms): 847 s on 8 vCPUs (Intel Xeon).", "HSE06 single point, with a search for lower states, in our DFT code (80 atoms): 172 s on 8 vCPUs (AMD EPYC).", "HSE06 single point of a reference in our DFT code, 2 runs (2 atoms): 34 to 37 s each on 8 vCPUs (AMD EPYC).", "r²SCAN single point, with a search for lower states, in our DFT code, 4 runs (80 atoms): 55 to 326 s each on 8 vCPUs (AMD EPYC).", "r²SCAN single point of a reference in our DFT code, 2 runs (2 atoms): 6 to 11 s each on 8 vCPUs (AMD EPYC).", "G₀W₀ of the host in our DFT code (40 atoms): 17 s on 16 vCPUs (AMD EPYC).", "G₀W₀ of a doped supercell in our DFT code (80 atoms): 58 s on 16 vCPUs (AMD EPYC)."]}